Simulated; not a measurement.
{"formula": "Ti4MnPd15", "space_group": "P4/mmm", "property": "relaxed structure and formation energy", "method": {"name": "r²SCAN", "program": "dft", "known_error": "On magnetic metals in our tests, it missed measured formation enthalpies by 0.08 eV per atom and volumes by 2% on average. Its competing phases and elements may have used any of our builds. Put on one zero, their energies agreed within 0.13 meV per atom in nine of ten, but about one magnetic run in fifty ended in another state."}, "notes": ["A learned potential took the relaxation's first steps, and DFT finished it. No distortion of lower symmetry was looked for, except any that an order of spins or orbitals brings, so the crystal may be unstable against one.", "The hull is built from a list of measured and predicted phases of these elements, in the same method. Most of those were relaxed by a learned potential and then loosely by DFT, which in a few left the potential's cell as it was.", "In our tests the cohesive energies of 22 transition metals missed by 0.4 eV per atom on average, and a compound carries its elements' errors in proportion.", "The states at the Fermi level are averaged over about 0.1 eV.", "A label such as Ti1 counts that element's sites, in the structure's order.", "The formation energy is relative to ω-Ti (lower in r²SCAN than its usual form), antiferromagnetic δ-Mn (lower in r²SCAN than its usual form) and fcc Pd (ferromagnetic in r²SCAN, unlike the real metal; the moments lower that metal by about 10 meV per Pd atom).", "Our list of phases has no other structure of this formula, so none was compared.", "r²SCAN can give a metal moments that are too large, or that the real one lacks, and can choose the wrong order."], "caution": "Some of these results are doubtful; see the notes after them.", "structure": {"cell": {"a": 3.895, "c": 19.51}, "sites": [["Ti", "2g", 0, 0, 0.196], ["Ti", "2g", 0, 0, 0.3992], ["Mn", "1a", 0, 0, 0], ["Pd", "1c", 0.5, 0.5, 0], ["Pd", "2e", 0, 0.5, 0.5], ["Pd", "2h", 0.5, 0.5, 0.2025], ["Pd", "2h", 0.5, 0.5, 0.4008], ["Pd", "4i", 0, 0.5, 0.1033], ["Pd", "4i", 0, 0.5, 0.3018]], "relaxed_in": "r²SCAN", "before_relaxation": {"source": "a calculated one from the Alexandria database", "space_group": "P4/mmm", "cell": {"a": 3.931, "c": 19.606}, "sites": [["Ti", "2g", 0, 0, 0.1956], ["Ti", "2g", 0, 0, 0.3989], ["Mn", "1a", 0, 0, 0], ["Pd", "1c", 0.5, 0.5, 0], ["Pd", "2e", 0, 0.5, 0.5], ["Pd", "2h", 0.5, 0.5, 0.2021], ["Pd", "2h", 0.5, 0.5, 0.4006], ["Pd", "4i", 0, 0.5, 0.1027], ["Pd", "4i", 0, 0.5, 0.3015]]}}, "values": {"formation_energy_eV_per_atom": -0.615, "energy_above_hull_meV_per_atom": 0, "cohesive_energy_eV_per_atom": 4.79, "band_gap_eV": 0.0, "states_at_fermi_level_per_eV_per_atom": 0.22, "unenhanced_sommerfeld_coefficient_mJ_per_K2_per_mol_of_atoms": 0.53, "density_g_per_cm3": 10.34, "volume_Å3_per_atom": 14.8, "magnetic_order": "ferromagnetic", "kind_of_order_is_decided_in_this_method": false, "net_moment_μB_per_formula_unit": 4.49, "dimensions_of_bonding": 3, "is_polar": false, "nearest_neighbours_Å": {"Ti–Pd": 2.66, "Pd–Pd": 2.74, "Mn–Pd": 2.75}, "neighbours": {"Ti1 and Ti2": "12 Pd at 2.66 to 2.84 Å [cuboctahedron]", "Mn": "12 Pd (4 at 2.75 and 8 at 2.80 Å) [cuboctahedron]", "Pd1": "4 Mn at 2.75 Å and 8 Pd at 2.80 Å [cuboctahedron]", "Pd2, Pd3 and Pd4": "8 Pd at 2.74 to 2.75 Å and 4 Ti at 2.75 to 2.77 Å [cuboctahedron]", "Pd5": "2 Ti at 2.66 Å, 8 Pd (6 at 2.75 and 2 at 2.80 Å) and 2 Mn at 2.80 Å [cuboctahedron]", "Pd6": "4 Ti (2 at 2.72 and 2 at 2.84 Å) and 8 Pd (2 at 2.74 and 6 at 2.75 Å) [cuboctahedron]"}, "shortest_distances_of_other_pairs_Å": {"Ti–Mn": 3.82, "Ti–Ti": 3.89, "Mn–Mn": 3.89}, "lowest_mixture_of_other_formulas": [{"formula": "Ti2MnPd9", "space_group": "P4/mmm", "share_of_atoms": 0.6, "formation_energy_eV_per_atom": -0.578, "structure_is_from": "Alexandria"}, {"formula": "TiPd3", "space_group": "P6_3/mmc", "share_of_atoms": 0.4, "formation_energy_eV_per_atom": -0.658, "structure_is_from": "the Materials Project"}], "energy_above_that_mixture_meV_per_atom": -5}, "notes_on_the_results": {"notes": ["The relaxed crystal is itself among the listed phases, one from Alexandria.", "The magnetic order is undecided, since the lowest states are too close to rank with confidence."]}, "run_times": {"relaxation_and_ground_state": ["The learned potential PET-OMat, first guess at the structure, which DFT may not use (20 atoms): 9 s on 4 vCPUs (AMD EPYC).", "r²SCAN single point (20 atoms, 32 k-points, spin-polarised): 42 s on 4 vCPUs (Intel Xeon).", "r²SCAN single point, 14 runs (spin-polarised): from 9 s (20 atoms, 196 k-points, light settings) to 4.3 min (80 atoms, 64 k-points, light settings) on 16 vCPUs, summing to 15 min.", "r²SCAN relaxation, 2 runs (20 atoms, spin-polarised): 17 s (128 k-points, 5 steps) and 2.2 min (784 k-points, 4 steps) on 16 vCPUs.", "r²SCAN single point with band energies (20 atoms, 784 k-points, bands at 111 k-points, spin-polarised): 54 s on 16 vCPUs (AMD EPYC).", "Together these used 4.9 vCPU-hours."]}}